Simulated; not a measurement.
{"formula": "Rb2CuNi3F12", "space_group": "R-3m", "property": "magnetic ground state among collinear orders", "method": {"name": "r²SCAN+U (U = 2.4 eV on Ni)", "program": "dft", "known_error": "On oxides and halides with a U in our tests, it told rightly whether a magnet has a net moment or is an antiferromagnet in 158 of 184, missed measured ordered moments by 0.3 μB on average, and gave an order to 10 of 11 that really have none. Its competing phases and elements may have used any of our builds. Put on one zero, their energies agreed within 0.13 meV per atom in nine of ten, but about one magnetic run in fifty ended in another state."}, "notes": ["The moments are spins alone, and a site's is that within a sphere whose radius is about 0.4 of its atom's shortest bond.", "A label such as F1 counts that element's sites, in the structure's order.", "The polarisation is averaged over about 0.1 eV."], "caution": "Some of these results are doubtful; see the notes after them.", "structure": {"cell": {"a": 7.071, "c": 17.774}, "sites": [["Rb", "6c", 0, 0, 0.3749], ["Cu", "3a", 0, 0, 0], ["Ni", "9d", 0.5, 0, 0.5], ["F", "18h", 0.1286, 0.8714, 0.9414], ["F", "18h", 0.1307, 0.8693, 0.1917]], "relaxed_in": "r²SCAN+U (U = 2.4 eV on Ni)", "starting_structure": "a calculated one from the Alexandria database"}, "values": {"magnetic_order": "ferrimagnetic", "kind_of_order_is_decided_in_this_method": true, "net_moment_μB_per_formula_unit": 3.0, "magnetisation_T": 0.14, "site_moments_μB": {"Cu": -1.17, "Ni": 1.5, "F1": -0.08}, "spin_polarisation_at_fermi_level_percent": 100, "whole_band_gap_of_the_insulating_spin_eV": 4.53, "list_of_orders": [{"order": "the ground state's order (spins opposed in none of the Ni–Ni pairs at 3.53 Å, all of the Cu–Ni pairs at 3.60 Å and none of the Ni–Ni pairs at 6.12 Å)", "energy_meV_per_magnetic_atom": -59}, {"order": "spins opposed in none of the Ni–Ni pairs at 3.53 Å, half of the Cu–Ni pairs at 3.60 Å and none of the Ni–Ni pairs at 6.12 Å", "energy_meV_per_magnetic_atom": -32}, {"order": "parallel spins", "energy_meV_per_magnetic_atom": 0}]}, "ground_state": {"method": "r²SCAN+U", "program": "dft", "energy_above_hull_meV_per_atom": 1}, "notes_on_the_results": {"notes": ["By their coarse meshes of k-points, the list's energies can be several meV off.", "Spins are parallel out to 3.54 Å, and opposed in all of the Cu–Ni pairs at 3.60 Å.", "This is the lowest state found from nine collinear starts. The list's distances and energies, per Cu or Ni atom, are from rougher runs with fewer k-points, on the structure relaxed from parallel spins. With the two compared states relaxed and with the full k-points, this state lies 65 meV per Cu or Ni atom below parallel spins. The list leaves out further states, from +11.3 up.", "The electrons with a U may settle in several states, and this is the lowest that a search found in this cell.", "It is a half-metal, with its gap in the minority spin.", "The crystal comes out as a metal with its U, which suits insulators: a U favours moments, and an order of charges or orbitals that would open a gap can be missed."]}}